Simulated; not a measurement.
{"formula": "CuMgInTe3", "space_group": "Cm", "property": "Seebeck coefficient against doping and temperature", "of": {"carriers": "holes"}, "method": {"name": "Boltzmann equation at a constant relaxation time, on HSE06's bands with spin–orbit coupling, as our own script fitted them to its levels and r²SCAN's", "program": "The DFT code and BoltzTraP2 26.3.1", "known_error": "In our tests on 16 doped crystals with gaps under 1 eV in r²SCAN, it missed 66 measured coefficients by 20 μV/K in the median, and nine in ten by under 70."}, "notes": ["BoltzTraP2 interpolated the bands from 484 k-points that symmetry leaves distinct, and misses further points near the edges by about 1 meV.", "Each mass is that of one parabolic band with as many holes and the same conductivity or Seebeck coefficient.", "The values without an axis are for grains of all orientations side by side. In so low a symmetry the axes are the conductivity's principal ones, which are found anew at each doping and temperature.", "While one sign of carrier conducts, the coefficient depends on how the relaxation time changes with energy, and not on its length. The second set of values has scattering in proportion to the density of states, which in doped crystals missed measurements by more, nearly always falling short, and sometimes had the wrong sign.", "Doping only moves the Fermi level in the static crystal's bands, which is crude at 10²¹ per cm³. Phonon drag and polarons are left out, and whether the crystal can be so doped or so heated isn't calculated.", "The remaining notes are on the crystal's structure and ground state.", "r²SCAN+rVV10 puts Cu's and Ag's filled d levels too high, so such a compound's gap is typically 0.6 to 1.1 eV too narrow, and can close.", "With spin–orbit coupling a gap in r²SCAN+rVV10 is usually too narrow, so it needn't be nearer the real one than the gap without."], "caution": "Some of these results are doubtful; see the notes after them.", "values": {"net_doping_per_cm3": [1e+18, 1e+19, 1e+20, 1e+21], "seebeck_coefficient_microvolt_per_K": {"300 K": [418, 234, 110, 34], "600 K": [558, 364, 194, 66], "900 K": [632, 436, 249, 94]}, "seebeck_coefficient_with_scattering_by_density_of_states_microvolt_per_K": {"300 K": [328, 147, 45, 19], "600 K": [451, 259, 106, 33], "900 K": [525, 334, 160, 47]}, "seebeck_coefficient_by_axis_microvolt_per_K": {"best conducting": {"300 K": [410, 225, 104, 33], "600 K": [551, 358, 192, 64], "900 K": [629, 433, 249, 91]}, "second": {"300 K": [419, 237, 112, 35], "600 K": [559, 364, 192, 68], "900 K": [631, 434, 248, 94]}, "third": {"300 K": [458, 271, 125, 36], "600 K": [581, 384, 201, 70], "900 K": [642, 446, 255, 103]}}, "conductivity_over_relaxation_time_1e18_per_ohm_m_s": {"300 K": [0.06, 0.57, 4.6, 38], "600 K": [0.048, 0.48, 4.4, 37], "900 K": [0.043, 0.43, 4.2, 35]}, "conductivity_over_relaxation_time_by_axis_1e18_per_ohm_m_s": {"best conducting": {"300 K": [0.11, 1.0, 7.4, 64], "600 K": [0.08, 0.79, 7.1, 61], "900 K": [0.071, 0.7, 6.7, 57]}, "second": {"300 K": [0.053, 0.49, 4.2, 32], "600 K": [0.043, 0.42, 3.9, 32], "900 K": [0.038, 0.38, 3.7, 30]}, "third": {"300 K": [0.021, 0.21, 2.3, 19], "600 K": [0.022, 0.22, 2.2, 18], "900 K": [0.021, 0.21, 2.1, 18]}}, "undoped_seebeck_coefficient_microvolt_per_K": {"600 K": -587, "900 K": -355}, "undoped_seebeck_coefficient_with_scattering_by_density_of_states_microvolt_per_K": {"600 K": -990, "900 K": -647}, "undoped_seebeck_coefficient_by_axis_microvolt_per_K": {"best conducting": {"600 K": -425, "900 K": -290}, "second": {"600 K": -635, "900 K": -368}, "third": {"600 K": -806, "900 K": -474}}, "undoped_conductivity_over_relaxation_time_1e18_per_ohm_m_s": {"600 K": 1.7e-05, "900 K": 0.002}, "undoped_conductivity_over_relaxation_time_by_axis_1e18_per_ohm_m_s": {"best conducting": {"600 K": 2.2e-05, "900 K": 0.0028}, "second": {"600 K": 1.6e-05, "900 K": 0.0018}, "third": {"600 K": 1.2e-05, "900 K": 0.0014}}, "undoped_carriers_of_each_sign_per_cm3": {"600 K": 87000000000000.0, "900 K": 1.3e+16}, "fermi_level_below_the_valence_band_top_eV": {"300 K": [-0.06, 0.01, 0.11, 0.35], "600 K": [-0.19, -0.07, 0.08, 0.34], "900 K": [-0.35, -0.17, 0.03, 0.32]}, "conductivity_mass_in_electron_masses": {"300 K": [0.47, 0.5, 0.61, 0.73], "600 K": [0.58, 0.59, 0.64, 0.76], "900 K": [0.65, 0.65, 0.68, 0.81]}, "seebeck_mass_in_electron_masses": {"300 K": [0.56, 0.6, 0.87, 1.1], "600 K": [0.82, 0.84, 0.98, 1.1], "900 K": [0.98, 0.99, 1.0, 1.1]}, "highest_power_factor_over_relaxation_time_1e10_W_per_m_K2_s": {"300 K": 7.0, "600 K": 21, "900 K": 36}, "doping_at_that_power_factor_per_cm3": {"300 K": 4e+20, "600 K": 4e+20, "900 K": 5e+20}, "seebeck_coefficient_at_that_power_factor_microvolt_per_K": {"300 K": 65, "600 K": 116, "900 K": 142}, "with_a_coefficient_of_at_least_100_microvolt_per_K": {"highest_power_factor_over_relaxation_time_1e10_W_per_m_K2_s": {"300 K": 5.9}, "doping_at_that_power_factor_per_cm3": {"300 K": 1e+20}, "seebeck_coefficient_at_that_power_factor_microvolt_per_K": {"300 K": 100}}, "gap_of_these_bands_eV": 1.24}, "structure": {"cell": {"a": 14.748, "b": 4.443, "c": 6.277, "beta": 115.18}, "sites": [["Cu", "2a", 0, 0, 0], ["Mg", "2a", 0.3384, 0, 0.3245], ["In", "2a", 0.6631, 0, 0.6373], ["Te", "2a", 0.1572, 0, 0.9131], ["Te", "2a", 0.4985, 0, 0.2042], ["Te", "2a", 0.8448, 0, 0.5957]], "relaxed_in": "r²SCAN+rVV10", "starting_structure": "a calculated one, made by putting other elements into a structure from the Materials Project or the Crystallography Open Database and relaxing it with the learned potential PET-OMat"}, "ground_state": {"method": "r²SCAN+rVV10", "program": "dft", "energy_above_hull_meV_per_atom": 27, "magnetic_order": "none"}, "notes_on_the_results": {"notes": ["The bands are r²SCAN's, corrected by a fit to HSE06's own levels at 43 k-points. Near the edges the fit misses a point that is left out of it by about 4 meV, on average.", "The bands have a gap of 1.24 eV, against a gap of 0.77 eV in r²SCAN with spin–orbit coupling.", "Within 0.3 eV of their top, the valence bands have maxima at Γ (one valley) and at Γ (one valley, 0.09 eV lower).", "The undoped values hang on the gap, and the coefficient above all on the assumption that electrons and holes have the same relaxation time. At 600 and 900 K they hold only for a perfect crystal, since a real one's defects can outnumber so few carriers. At 600 K the coefficient can be tens of μV/K off, since the sums count no state over 18 kT from the Fermi level. At 300 K the gap is too wide for the sums to give them.", "The highest power factor is sought among the dopings of 10¹⁷ to 10²¹ per cm³ that give the coefficient the carriers' own sign, and leave the Fermi level within 0.5 eV of the gap. At 300 K its coefficient is under 100 μV/K in size, so the carriers' own conduction of heat would leave a poor thermoelectric."]}, "run_times": {"this_property": ["r²SCAN single point, 2 runs (6 atoms): 12 s (48 k-points) and 22 s (192 k-points) on 4 vCPUs (AMD EPYC).", "r²SCAN single point with band energies, 2 runs (6 atoms, 135 k-points): 18 s (bands at 22 k-points) and 35 s (bands at 164 k-points) on 4 vCPUs (AMD EPYC).", "r²SCAN+SOC single point with band energies, 9 runs (6 atoms, 120 k-points): from 12 s (bands at 13 k-points) to 55 s (bands at 122 k-points) on 16 vCPUs (AMD EPYC), summing to 4.6 min.", "Gaussian-process model of a hybrid's correction to the bands, 3 runs: 2 to 3 s each on 4 vCPUs (AMD EPYC), summing to 7 s.", "HSE06+SOC single point with band energies, 2 runs (6 atoms, 30 k-points, light settings): 2.1 min (bands at 13 k-points) and 2.3 min (bands at 18 k-points) on 16 vCPUs (AMD EPYC).", "BoltzTraP2, band interpolation and Boltzmann transport (6 atoms, 10 bands, 484 irreducible k-points): 17 s on 4 vCPUs (AMD EPYC).", "BoltzTraP2, band interpolation and search for valleys (6 atoms, 10 bands, 484 irreducible k-points): 14 s on 4 vCPUs (AMD EPYC).", "Together these used 2.5 vCPU-hours."]}}